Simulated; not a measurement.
{"formula": "Rb2LiAlSb2", "space_group": "Ibam", "property": "orbital make-up of the electronic states", "method": {"name": "r²SCAN+rVV10, with Löwdin's projections of the states", "program": "our DFT code", "known_error": "In our tests on 61 crystals, our DFT code and VASP agreed within 0.05 eV on a centre and 1 point on a share nine times in ten, but another choice of orbitals often changes a share by 10 to 60% of itself, and typically moves a centre by 0.1 eV, or by 0.3 for an early metal's d and 0.7 for a metal's p."}, "notes": ["Our DFT code projects the states on free atoms' orbitals, made orthogonal by Löwdin's method, and our own script averages over energy, so counts and shares are approximate.", "A shell's centre is the mean energy of the middle 80% of its filled states, over all its element's atoms, and its marks are the means around their 10% and 90% points. Its count includes its share of the bonds, so a formally empty shell has one too.", "Energies are from the valence-band top, and states are counted down to −17 eV. A shell may have gaps between its marks, so its centre is a mean and needn't be a level. Weight in a distant band can pull a mark far out, and the centre too.", "The shares of the highest filled and the lowest empty state are means over any states that are degenerate with them. Those within 0.3 eV can differ, since a flatter band nearby can outweigh that state.", "These states are calculated without spin–orbit coupling, which would split Rb 4p and Sb 5p.", "The remaining notes are on the crystal's structure and ground state.", "The gap in r²SCAN+rVV10 is typically 20 to 30% too narrow, by our tests.", "With spin–orbit coupling a gap in r²SCAN+rVV10 is usually too narrow, so it needn't be nearer the real one than the gap without."], "caution": "Some of these results are doubtful; see the notes after them.", "values": {"filled_shells": {"Rb 4p": {"electrons_per_atom": 6.0, "centre_eV": -11.95, "lower_mark_eV": -12.1, "upper_mark_eV": -11.8}, "Al 3p": {"electrons_per_atom": 2.0, "centre_eV": null, "lower_mark_eV": null, "upper_mark_eV": -1.2}, "Sb 5s": {"electrons_per_atom": 1.6, "centre_eV": -8.38, "lower_mark_eV": -9.5, "upper_mark_eV": -4.9}, "Sb 5p": {"electrons_per_atom": 4.3, "centre_eV": -1.47, "lower_mark_eV": -3.8, "upper_mark_eV": -0.3}}, "shares_within_0.3_eV_of_the_valence_band_top_percent": {"Sb 5p": 92, "Al 3p": 1, "the rest": 6}, "shares_within_0.3_eV_of_the_conduction_band_bottom_percent": {"Sb 5p": 21, "Al 3p": 7, "Sb 5s": 2, "the rest": 70}, "shares_of_the_highest_filled_state_percent": {"Sb 5p": 95, "the rest": 5}, "shares_of_the_lowest_empty_state_percent": {"Sb 5p": 12, "Al 3p": 12, "Sb 5s": 5, "the rest": 70}}, "structure": {"cell": {"a": 6.831, "b": 16.36, "c": 6.815}, "sites": [["Rb", "8j", 0.2317, 0.172, 0], ["Li", "4a", 0, 0, 0.25], ["Al", "4b", 0.5, 0, 0.25], ["Sb", "8j", 0.2258, 0.4092, 0]], "relaxed_in": "r²SCAN+rVV10", "starting_structure": "a calculated one from the Open Quantum Materials Database"}, "ground_state": {"method": "r²SCAN+rVV10", "program": "our DFT code", "energy_above_hull_meV_per_atom": 0, "magnetic_order": "none"}, "notes_on_the_results": {"notes": ["Part of Al 3p lies far down, among the s bands, which pull its lower mark down to −8.8 eV, and can pull its centre too, which comes out at −3.85 eV, so neither is given as a value.", "The highest energy at which Rb 4p holds most of the states is −11.82 eV, and the next band begins 2.00 eV above that.", "The rest of the states lies in shells that aren't named, such as most elements' outer s, or in no orbital, as between the atoms. At the conduction-band bottom it is so large that the named shells are a poor description. Most metals' empty p shells aren't projected on, so their neighbours' counts and shares take in part of that weight."]}, "run_times": {"this_property": ["Our DFT code, r²SCAN+rVV10 single point with density of states (12 atoms, 4×4×4 k-mesh, 9×9×9 k-mesh for the density of states): 25 s on 16 vCPUs (AMD EPYC)."]}}